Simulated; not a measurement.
{"material": "amorphous La₀.₉Si₀.₁O₁.₅₅ on 4H-SiC", "family": "amorphous insulators on GaN and silicon carbide", "design": {"channel": "4H-SiC", "host": "La", "guest": "Si", "share": 0.1, "nitrogen": 0}, "what": "one periodic stack of amorphous La₀.₉Si₀.₁O₁.₅₅ and 4H-SiC(0001), with two interfaces", "formula": "La30C120H24O63Si123", "method": "Quenched from the melt with the learned potential PET-MAD, and partly relaxed in r²SCAN with the channel's inner planes held. The barriers use this stack's line-up, HSE06 edges for the channel, and dielectric-dependent PBE0 edges for the vibrating glass. The channel is two mirrored halves, whose backs are capped with hydrogen and face each other across a gap.", "check_against_measurements": {"summary": "Barriers for holes were compared with 18 photoemission values from three groups, mostly of simple oxides on GaN. A change of insulator within one group's values was 0.63 eV off, against 1.03 eV for predicting no change, but among the metal oxides alone it was hardly better than predicting no change. Barriers for electrons failed the same check (1.6 eV off, no better than no change), and oxynitrides, the interface's own dipole and the other properties are unchecked.", "properties": {"barrier for holes": {"bar": "missed, with an error in a change of 0.63 eV, where 0.5 was allowed and predicting no change gives 1.03", "least_change_taken_as_resolved": "0.65 eV"}}, "failed": {"barrier for electrons": "an error in a change of 1.63 eV, against a bar of 0.50 and 1.60 for predicting no change"}}, "known_limit": "Against 12 measured cases on GaN and SiC, ten of this method's conduction edges were within about 0.8 eV, as often high as low. MgO's was about 3 eV too low, and that of an oxide of Al and Ti 1.5 eV too high. So a change in the barrier for electrons between insulators was no better than predicting none.", "caveats": ["By our own rule, a cell is partly crystallised if its cations' strongest Bragg peak is over half a perfect crystal's. Glassy ones have 0.15 to 0.4 of it, and some lie between.", "The hybrid's gaps of these glasses can miss those of real films by about 2 eV either way. Silica's is 9.9 eV against a measured 8.9 (Afanas'ev and Stesmans, 2000), and MgO's barriers on GaN are 2.3 eV for holes and 0.1 for electrons, against a measured 1.2 and 2.8 (Supardan and colleagues, 2019)."], "quench_ps": 13.8, "partly_crystallised": false, "strongest_bragg_peak_of_the_cations": 0.381, "barriers_ev": {"electrons": 0.627, "holes": 1.676}, "r2scan_gap_at_one_k_point_ev": 1.533, "largest_force_left_ev_angstrom": 0.14, "structure_from_learned_potential": {"lattice_angstrom": [[9.228, 5.328, 0.0], [-9.228, 5.328, 0.0], [0.0, 0.0, 46.023]], "sites_fractional": [["Si", 0.0005, 0.4987, 0.5953], ["Si", 0.1649, 0.8354, 0.597], ["Si", 0.0019, 0.0034, 0.5971], ["Si", 0.1644, 0.333, 0.5917], ["Si", 0.33, 0.6667, 0.5956], ["Si", 0.339, 0.1695, 0.5961], ["Si", 0.4887, 0.4956, 0.5945], ["Si", 0.6606, 0.8303, 0.5973], ["Si", 0.4972, 0.9971, 0.5963], ["Si", 0.6681, 0.3443, 0.5954], ["Si", 0.8294, 0.6699, 0.5959], ["Si", 0.828, 0.1664, 0.5969], ["C", 0.1647, 0.6685, 0.5822], ["C", 0.332, 0.9994, 0.5823], ["C", 0.1689, 0.1668, 0.5821], ["C", 0.3281, 0.5016, 0.5801], ["C", 0.4979, 0.8324, 0.5819], ["C", 0.4993, 0.3353, 0.581], ["C", 0.6606, 0.6647, 0.5823], ["C", 0.8313, 0.9996, 0.5835], ["C", 0.6635, 0.1697, 0.5829], ["C", 0.8365, 0.5055, 0.5818], ["C", 0.9988, 0.836, 0.5826], ["C", 0.9947, 0.3301, 0.5813], ["Si", 0.1664, 0.6675, 0.5411], ["Si", 0.333, 0.9996, 0.5412], ["Si", 0.1671, 0.1664, 0.5408], ["Si", 0.3325, 0.5004, 0.5399], ["Si", 0.4998, 0.8332, 0.5411], ["Si", 0.5, 0.3334, 0.5405], ["Si", 0.6657, 0.6666, 0.5412], ["Si", 0.8327, 0.9996, 0.5417], ["Si", 0.666, 0.1671, 0.5415], ["Si", 0.834, 0.5012, 0.5409], ["Si", 0.9999, 0.8338, 0.5413], ["Si", 0.999, 0.3325, 0.5404], ["C", 0.1667, 0.5, 0.5272], ["C", 0.3333, 0.8333, 0.5272], ["C", 0.1667, 1.0, 0.5272], ["C", 0.3333, 0.3333, 0.5272], ["C", 0.5, 0.6667, 0.5272], ["C", 0.5, 0.1667, 0.5272], ["C", 0.6667, 0.5, 0.5272], ["C", 0.8333, 0.8333, 0.5272], ["C", 0.6667, 1.0, 0.5272], ["C", 0.8333, 0.3333, 0.5272], ["C", 0.0, 0.6667, 0.5272], ["C", 0.0, 0.1667, 0.5272], ["Si", 0.1667, 0.5, 0.486], ["Si", 0.3333, 0.8333, 0.486], ["Si", 0.1667, 1.0, 0.486], ["Si", 0.3333, 0.3333, 0.486], ["Si", 0.5, 0.6667, 0.486], ["Si", 0.5, 0.1667, 0.486], ["Si", 0.6667, 0.5, 0.486], ["Si", 0.8333, 0.8333, 0.486], ["Si", 0.6667, 1.0, 0.486], ["Si", 0.8333, 0.3333, 0.486], ["Si", 0.0, 0.6667, 0.486], ["Si", 0.0, 0.1667, 0.486], ["C", 0.1667, 0.6667, 0.4723], ["C", 0.3333, 0.0, 0.4723], ["C", 0.1667, 0.1667, 0.4723], ["C", 0.3333, 0.5, 0.4723], ["C", 0.5, 0.8333, 0.4723], ["C", 0.5, 0.3333, 0.4723], ["C", 0.6667, 0.6667, 0.4723], ["C", 0.8333, 0.0, 0.4723], ["C", 0.6667, 0.1667, 0.4723], ["C", 0.8333, 0.5, 0.4723], ["C", 0.0, 0.8333, 0.4723], ["C", 0.0, 0.3333, 0.4723], ["Si", 0.1667, 0.6667, 0.4313], ["Si", 0.3333, 0.0, 0.4313], ["Si", 0.1667, 0.1667, 0.4313], ["Si", 0.3333, 0.5, 0.4313], ["Si", 0.5, 0.8333, 0.4313], ["Si", 0.5, 0.3333, 0.4313], ["Si", 0.6667, 0.6667, 0.4313], ["Si", 0.8333, 0.0, 0.4313], ["Si", 0.6667, 0.1667, 0.4313], ["Si", 0.8333, 0.5, 0.4313], ["Si", 0.0, 0.8333, 0.4313], ["Si", 0.0, 0.3333, 0.4313], ["C", 1.0, 0.5, 0.4178], ["C", 0.1667, 0.8333, 0.4178], ["C", 0.0, 0.0, 0.4178], ["C", 0.1667, 0.3333, 0.4178], ["C", 0.3333, 0.6667, 0.4178], ["C", 0.3333, 0.1667, 0.4178], ["C", 0.5, 0.5, 0.4178], ["C", 0.6667, 0.8333, 0.4178], ["C", 0.5, 1.0, 0.4178], ["C", 0.6667, 0.3333, 0.4178], ["C", 0.8333, 0.6667, 0.4178], ["C", 0.8333, 0.1667, 0.4178], ["Si", 1.0, 0.5, 0.3766], ["Si", 0.1667, 0.8333, 0.3766], ["Si", 0.0, 0.0, 0.3766], ["Si", 0.1667, 0.3333, 0.3766], ["Si", 0.3333, 0.6667, 0.3766], ["Si", 0.3333, 0.1667, 0.3766], ["Si", 0.5, 0.5, 0.3766], ["Si", 0.6667, 0.8333, 0.3766], ["Si", 0.5, 1.0, 0.3766], ["Si", 0.6667, 0.3333, 0.3766], ["Si", 0.8333, 0.6667, 0.3766], ["Si", 0.8333, 0.1667, 0.3766], ["C", 0.1667, 0.6667, 0.3629], ["C", 0.3333, 0.0, 0.3629], ["C", 0.1667, 0.1667, 0.3629], ["C", 0.3333, 0.5, 0.3629], ["C", 0.5, 0.8333, 0.3629], ["C", 0.5, 0.3333, 0.3629], ["C", 0.6667, 0.6667, 0.3629], ["C", 0.8333, 0.0, 0.3629], ["C", 0.6667, 0.1667, 0.3629], ["C", 0.8333, 0.5, 0.3629], ["C", 0.0, 0.8333, 0.3629], ["C", 0.0, 0.3333, 0.3629], ["H", 0.1667, 0.6667, 0.3397], ["H", 0.3333, 0.0, 0.3397], ["H", 0.1667, 0.1667, 0.3397], ["H", 0.3333, 0.5, 0.3397], ["H", 0.5, 0.8333, 0.3397], ["H", 0.5, 0.3333, 0.3397], ["H", 0.6667, 0.6667, 0.3397], ["H", 0.8333, 0.0, 0.3397], ["H", 0.6667, 0.1667, 0.3397], ["H", 0.8333, 0.5, 0.3397], ["H", 0.0, 0.8333, 0.3397], ["H", 0.0, 0.3333, 0.3397], ["Si", 0.0015, 0.5054, 0.0003], ["Si", 0.1747, 0.8355, 0.9989], ["Si", 0.0012, 0.9999, 0.9961], ["Si", 0.1647, 0.3384, 0.9986], ["Si", 0.3332, 0.6665, 0.006], ["Si", 0.3362, 0.1646, 0.9997], ["Si", 0.4952, 0.4965, 0.9996], ["Si", 0.6601, 0.8234, 0.9998], ["Si", 0.5034, 0.9964, 0.0002], ["Si", 0.6681, 0.3335, 0.9972], ["Si", 0.8339, 0.6667, 0.9983], ["Si", 0.8343, 0.1669, 0.9988], ["C", 0.1669, 0.6684, 0.015], ["C", 0.3373, 0.9998, 0.0139], ["C", 0.1666, 0.1684, 0.0116], ["C", 0.3315, 0.4977, 0.0147], ["C", 0.5015, 0.8321, 0.0154], ["C", 0.5016, 0.3328, 0.0129], ["C", 0.6654, 0.6619, 0.0135], ["C", 0.8319, 0.9961, 0.0116], ["C", 0.668, 0.1674, 0.0128], ["C", 0.8322, 0.5001, 0.013], ["C", 0.0035, 0.8347, 0.0116], ["C", 0.9991, 0.3351, 0.0133], ["Si", 0.1665, 0.6672, 0.0556], ["Si", 0.3339, 0.0001, 0.0546], ["Si", 0.1661, 0.1667, 0.0536], ["Si", 0.3329, 0.4992, 0.0554], ["Si", 0.5005, 0.8334, 0.0557], ["Si", 0.5009, 0.3333, 0.0541], ["Si", 0.6668, 0.6657, 0.0544], ["Si", 0.8334, 0.9992, 0.0536], ["Si", 0.6671, 0.1674, 0.0541], ["Si", 0.8324, 0.4997, 0.0541], ["Si", 0.0006, 0.834, 0.0535], ["Si", 0.9996, 0.3333, 0.0543], ["C", 0.1667, 0.5, 0.0683], ["C", 0.3333, 0.8333, 0.0683], ["C", 0.1667, 1.0, 0.0683], ["C", 0.3333, 0.3333, 0.0683], ["C", 0.5, 0.6667, 0.0683], ["C", 0.5, 0.1667, 0.0683], ["C", 0.6667, 0.5, 0.0683], ["C", 0.8333, 0.8333, 0.0683], ["C", 0.6667, 1.0, 0.0683], ["C", 0.8333, 0.3333, 0.0683], ["C", 0.0, 0.6667, 0.0683], ["C", 0.0, 0.1667, 0.0683], ["Si", 0.1667, 0.5, 0.1094], ["Si", 0.3333, 0.8333, 0.1094], ["Si", 0.1667, 1.0, 0.1094], ["Si", 0.3333, 0.3333, 0.1094], ["Si", 0.5, 0.6667, 0.1094], ["Si", 0.5, 0.1667, 0.1094], ["Si", 0.6667, 0.5, 0.1094], ["Si", 0.8333, 0.8333, 0.1094], ["Si", 0.6667, 1.0, 0.1094], ["Si", 0.8333, 0.3333, 0.1094], ["Si", 0.0, 0.6667, 0.1094], ["Si", 0.0, 0.1667, 0.1094], ["C", 0.1667, 0.6667, 0.1231], ["C", 0.3333, 0.0, 0.1231], ["C", 0.1667, 0.1667, 0.1231], ["C", 0.3333, 0.5, 0.1231], ["C", 0.5, 0.8333, 0.1231], ["C", 0.5, 0.3333, 0.1231], ["C", 0.6667, 0.6667, 0.1231], ["C", 0.8333, 0.0, 0.1231], ["C", 0.6667, 0.1667, 0.1231], ["C", 0.8333, 0.5, 0.1231], ["C", 0.0, 0.8333, 0.1231], ["C", 0.0, 0.3333, 0.1231], ["Si", 0.1667, 0.6667, 0.1641], ["Si", 0.3333, 0.0, 0.1641], ["Si", 0.1667, 0.1667, 0.1641], ["Si", 0.3333, 0.5, 0.1641], ["Si", 0.5, 0.8333, 0.1641], ["Si", 0.5, 0.3333, 0.1641], ["Si", 0.6667, 0.6667, 0.1641], ["Si", 0.8333, 0.0, 0.1641], ["Si", 0.6667, 0.1667, 0.1641], ["Si", 0.8333, 0.5, 0.1641], ["Si", 0.0, 0.8333, 0.1641], ["Si", 0.0, 0.3333, 0.1641], ["C", 1.0, 0.5, 0.1777], ["C", 0.1667, 0.8333, 0.1777], ["C", 0.0, 0.0, 0.1777], ["C", 0.1667, 0.3333, 0.1777], ["C", 0.3333, 0.6667, 0.1777], ["C", 0.3333, 0.1667, 0.1777], ["C", 0.5, 0.5, 0.1777], ["C", 0.6667, 0.8333, 0.1777], ["C", 0.5, 1.0, 0.1777], ["C", 0.6667, 0.3333, 0.1777], ["C", 0.8333, 0.6667, 0.1777], ["C", 0.8333, 0.1667, 0.1777], ["Si", 1.0, 0.5, 0.2188], ["Si", 0.1667, 0.8333, 0.2188], ["Si", 0.0, 0.0, 0.2188], ["Si", 0.1667, 0.3333, 0.2188], ["Si", 0.3333, 0.6667, 0.2188], ["Si", 0.3333, 0.1667, 0.2188], ["Si", 0.5, 0.5, 0.2188], ["Si", 0.6667, 0.8333, 0.2188], ["Si", 0.5, 1.0, 0.2188], ["Si", 0.6667, 0.3333, 0.2188], ["Si", 0.8333, 0.6667, 0.2188], ["Si", 0.8333, 0.1667, 0.2188], ["C", 0.1667, 0.6667, 0.2325], ["C", 0.3333, 0.0, 0.2325], ["C", 0.1667, 0.1667, 0.2325], ["C", 0.3333, 0.5, 0.2325], ["C", 0.5, 0.8333, 0.2325], ["C", 0.5, 0.3333, 0.2325], ["C", 0.6667, 0.6667, 0.2325], ["C", 0.8333, 0.0, 0.2325], ["C", 0.6667, 0.1667, 0.2325], ["C", 0.8333, 0.5, 0.2325], ["C", 0.0, 0.8333, 0.2325], ["C", 0.0, 0.3333, 0.2325], ["H", 0.1667, 0.6667, 0.2558], ["H", 0.3333, 0.0, 0.2558], ["H", 0.1667, 0.1667, 0.2558], ["H", 0.3333, 0.5, 0.2558], ["H", 0.5, 0.8333, 0.2558], ["H", 0.5, 0.3333, 0.2558], ["H", 0.6667, 0.6667, 0.2558], ["H", 0.8333, 0.0, 0.2558], ["H", 0.6667, 0.1667, 0.2558], ["H", 0.8333, 0.5, 0.2558], ["H", 0.0, 0.8333, 0.2558], ["H", 0.0, 0.3333, 0.2558], ["O", 0.5211, 0.1115, 0.8495], ["O", 0.7169, 0.1521, 0.9065], ["O", 0.1604, 0.8388, 0.6328], ["La", 0.4048, 0.276, 0.8621], ["O", 0.7886, 0.6441, 0.8061], ["O", 0.624, 0.5264, 0.7415], ["O", 0.0658, 0.717, 0.8147], ["La", 0.8359, 0.0035, 0.6645], ["O", 0.3524, 0.1708, 0.6312], ["O", 0.1431, 0.5844, 0.9087], ["O", 0.6637, 0.0965, 0.8032], ["O", 0.253, 0.9869, 0.9035], ["Si", 0.6696, 0.425, 0.7218], ["La", 0.976, 0.6376, 0.6618], ["O", 0.7562, 0.9328, 0.8432], ["O", 0.7124, 0.3156, 0.7379], ["O", 0.3414, 0.1559, 0.9646], ["O", 0.9332, 0.3815, 0.8543], ["O", 0.2151, 0.0603, 0.8396], ["O", 0.3291, 0.4122, 0.8348], ["O", 0.7144, 0.1015, 0.6971], ["O", 0.4124, 0.8043, 0.7283], ["O", 0.8216, 0.168, 0.6324], ["O", 0.3951, 0.9966, 0.6875], ["La", 0.4797, 0.0989, 0.9292], ["La", 0.3811, 0.5456, 0.7374], ["O", 0.8311, 0.6682, 0.9628], ["O", 0.3834, 0.516, 0.9012], ["O", 0.0093, 0.4865, 0.6305], ["O", 0.6292, 0.7952, 0.965], ["O", 0.773, 0.7949, 0.8978], ["La", 0.8545, 0.5546, 0.8554], ["La", 0.6126, 0.1891, 0.6615], ["O", 0.4958, 0.9865, 0.6316], ["O", 0.6918, 0.7842, 0.6913], ["O", 0.8229, 0.6756, 0.6313], ["La", 0.5022, 0.055, 0.7341], ["La", 0.263, 0.8778, 0.8603], ["Si", 0.5158, 0.0939, 0.8137], ["La", 0.0312, 0.7538, 0.9279], ["O", 0.0184, 0.018, 0.6326], ["Si", 0.9557, 0.7512, 0.7959], ["O", 0.3242, 0.3391, 0.7681], ["O", 0.4556, 0.294, 0.9106], ["La", 0.5298, 0.4764, 0.7989], ["O", 0.2778, 0.992, 0.7477], ["O", 0.5103, 0.9758, 0.9655], ["O", 0.3233, 0.6561, 0.6308], ["La", 0.3466, 0.6546, 0.9379], ["O", 0.4899, 0.2228, 0.8012], ["O", 0.1966, 0.8322, 0.9641], ["O", 0.021, 0.7767, 0.8731], ["O", 0.1674, 0.3601, 0.9632], ["La", 0.7603, 0.1483, 0.8593], ["O", 0.9745, 0.9149, 0.8008], ["La", 0.1629, 0.7399, 0.7297], ["O", 0.6132, 0.4984, 0.8538], ["O", 0.1776, 0.5511, 0.756], ["La", 0.6349, 0.5212, 0.9292], ["O", 0.1677, 0.6261, 0.6852], ["O", 0.8415, 0.0127, 0.7492], ["O", 0.5151, 0.8318, 0.9063], ["O", 0.806, 0.5501, 0.7022], ["O", 0.0284, 0.8427, 0.6956], ["La", 0.6047, 0.5612, 0.6651], ["La", 0.1747, 0.4468, 0.8695], ["La", 0.2314, 0.1028, 0.786], ["O", 0.5087, 0.6881, 0.7854], ["La", 0.9827, 0.9663, 0.8624], ["La", 0.1795, 0.43, 0.6582], ["La", 0.7312, 0.9083, 0.7936], ["La", 0.7533, 0.9618, 0.9314], ["O", 0.9789, 0.7363, 0.7614], ["O", 0.3879, 0.5448, 0.6866], ["O", 0.6711, 0.3352, 0.9613], ["La", 0.5568, 0.7035, 0.8703], ["O", 0.8329, 0.5201, 0.9069], ["O", 0.4515, 0.4769, 0.6288], ["O", 0.0046, 0.0053, 0.9601], ["O", 0.3208, 0.6862, 0.8478], ["O", 0.8403, 0.1716, 0.9635], ["La", 0.2807, 0.681, 0.7997], ["La", 0.2132, 0.2156, 0.933], ["O", 0.6753, 0.3737, 0.6303], ["O", 0.4709, 0.4899, 0.9647], ["La", 0.2129, 0.0309, 0.6677], ["O", 0.5459, 0.3309, 0.6969], ["La", 0.4336, 0.7971, 0.672], ["O", 0.3771, 0.9373, 0.8053], ["O", 0.0337, 0.2303, 0.6913], ["La", 0.9049, 0.3696, 0.9299], ["O", 0.6519, 0.8246, 0.6328], ["La", 0.8363, 0.7843, 0.7275], ["O", 0.0502, 0.1839, 0.889], ["O", 0.0147, 0.5309, 0.9656], ["La", 0.9029, 0.2321, 0.729]]}, "structure_after_r2scan": {"lattice_angstrom": [[9.228, 5.328, 0.0], [-9.228, 5.328, 0.0], [0.0, 0.0, 46.023]], "sites_fractional": [["Si", 0.0011, 0.5006, 0.5957], ["Si", 0.1676, 0.8375, 0.5968], ["Si", 0.0031, 0.0027, 0.5965], ["Si", 0.1662, 0.3326, 0.5857], ["Si", 0.3311, 0.6692, 0.596], ["Si", 0.34, 0.1705, 0.5959], ["Si", 0.491, 0.4956, 0.5944], ["Si", 0.6624, 0.8308, 0.5975], ["Si", 0.4993, 0.9983, 0.5965], ["Si", 0.668, 0.3423, 0.5959], ["Si", 0.8308, 0.6689, 0.5961], ["Si", 0.8301, 0.1635, 0.5975], ["C", 0.1657, 0.6691, 0.5823], ["C", 0.3341, 0.0011, 0.5823], ["C", 0.1698, 0.1671, 0.5815], ["C", 0.3297, 0.5028, 0.5802], ["C", 0.4992, 0.8329, 0.5822], ["C", 0.5005, 0.3353, 0.581], ["C", 0.6621, 0.6649, 0.5825], ["C", 0.8326, 0.9989, 0.5833], ["C", 0.6667, 0.1699, 0.5834], ["C", 0.8363, 0.5039, 0.582], ["C", 0.9999, 0.8354, 0.5826], ["C", 0.997, 0.3307, 0.5821], ["Si", 0.1665, 0.6681, 0.5413], ["Si", 0.3339, 0.0, 0.5413], ["Si", 0.1673, 0.1656, 0.5398], ["Si", 0.3335, 0.5015, 0.5393], ["Si", 0.4998, 0.8334, 0.5413], ["Si", 0.5007, 0.3333, 0.5406], ["Si", 0.6662, 0.6664, 0.5413], ["Si", 0.8322, 0.9988, 0.5418], ["Si", 0.6662, 0.1668, 0.5417], ["Si", 0.834, 0.5013, 0.5411], ["Si", 0.9995, 0.8332, 0.5414], ["Si", 0.9984, 0.3326, 0.5399], ["C", 0.1667, 0.5, 0.5272], ["C", 0.3333, 0.8333, 0.5272], ["C", 0.1667, 1.0, 0.5272], ["C", 0.3333, 0.3333, 0.5272], ["C", 0.5, 0.6667, 0.5272], ["C", 0.5, 0.1667, 0.5272], ["C", 0.6667, 0.5, 0.5272], ["C", 0.8333, 0.8333, 0.5272], ["C", 0.6667, 1.0, 0.5272], ["C", 0.8333, 0.3333, 0.5272], ["C", 0.0, 0.6667, 0.5272], ["C", 0.0, 0.1667, 0.5272], ["Si", 0.1667, 0.5, 0.486], ["Si", 0.3333, 0.8333, 0.486], ["Si", 0.1667, 1.0, 0.486], ["Si", 0.3333, 0.3333, 0.486], ["Si", 0.5, 0.6667, 0.486], ["Si", 0.5, 0.1667, 0.486], ["Si", 0.6667, 0.5, 0.486], ["Si", 0.8333, 0.8333, 0.486], ["Si", 0.6667, 1.0, 0.486], ["Si", 0.8333, 0.3333, 0.486], ["Si", 0.0, 0.6667, 0.486], ["Si", 0.0, 0.1667, 0.486], ["C", 0.1667, 0.6667, 0.4723], ["C", 0.3333, 0.0, 0.4723], ["C", 0.1667, 0.1667, 0.4723], ["C", 0.3333, 0.5, 0.4723], ["C", 0.5, 0.8333, 0.4723], ["C", 0.5, 0.3333, 0.4723], ["C", 0.6667, 0.6667, 0.4723], ["C", 0.8333, 0.0, 0.4723], ["C", 0.6667, 0.1667, 0.4723], ["C", 0.8333, 0.5, 0.4723], ["C", 0.0, 0.8333, 0.4723], ["C", 0.0, 0.3333, 0.4723], ["Si", 0.1667, 0.6667, 0.4313], ["Si", 0.3333, 0.0, 0.4313], ["Si", 0.1667, 0.1667, 0.4313], ["Si", 0.3333, 0.5, 0.4313], ["Si", 0.5, 0.8333, 0.4313], ["Si", 0.5, 0.3333, 0.4313], ["Si", 0.6667, 0.6667, 0.4313], ["Si", 0.8333, 0.0, 0.4313], ["Si", 0.6667, 0.1667, 0.4313], ["Si", 0.8333, 0.5, 0.4313], ["Si", 0.0, 0.8333, 0.4313], ["Si", 0.0, 0.3333, 0.4313], ["C", 1.0, 0.5, 0.4178], ["C", 0.1667, 0.8333, 0.4178], ["C", 0.0, 0.0, 0.4178], ["C", 0.1667, 0.3333, 0.4178], ["C", 0.3333, 0.6667, 0.4178], ["C", 0.3333, 0.1667, 0.4178], ["C", 0.5, 0.5, 0.4178], ["C", 0.6667, 0.8333, 0.4178], ["C", 0.5, 1.0, 0.4178], ["C", 0.6667, 0.3333, 0.4178], ["C", 0.8333, 0.6667, 0.4178], ["C", 0.8333, 0.1667, 0.4178], ["Si", 1.0, 0.5, 0.3766], ["Si", 0.1667, 0.8333, 0.3766], ["Si", 0.0, 0.0, 0.3766], ["Si", 0.1667, 0.3333, 0.3766], ["Si", 0.3333, 0.6667, 0.3766], ["Si", 0.3333, 0.1667, 0.3766], ["Si", 0.5, 0.5, 0.3766], ["Si", 0.6667, 0.8333, 0.3766], ["Si", 0.5, 1.0, 0.3766], ["Si", 0.6667, 0.3333, 0.3766], ["Si", 0.8333, 0.6667, 0.3766], ["Si", 0.8333, 0.1667, 0.3766], ["C", 0.1667, 0.6667, 0.3629], ["C", 0.3333, 0.0, 0.3629], ["C", 0.1667, 0.1667, 0.3629], ["C", 0.3333, 0.5, 0.3629], ["C", 0.5, 0.8333, 0.3629], ["C", 0.5, 0.3333, 0.3629], ["C", 0.6667, 0.6667, 0.3629], ["C", 0.8333, 0.0, 0.3629], ["C", 0.6667, 0.1667, 0.3629], ["C", 0.8333, 0.5, 0.3629], ["C", 0.0, 0.8333, 0.3629], ["C", 0.0, 0.3333, 0.3629], ["H", 0.1667, 0.6667, 0.3397], ["H", 0.3333, 0.0, 0.3397], ["H", 0.1667, 0.1667, 0.3397], ["H", 0.3333, 0.5, 0.3397], ["H", 0.5, 0.8333, 0.3397], ["H", 0.5, 0.3333, 0.3397], ["H", 0.6667, 0.6667, 0.3397], ["H", 0.8333, 0.0, 0.3397], ["H", 0.6667, 0.1667, 0.3397], ["H", 0.8333, 0.5, 0.3397], ["H", 0.0, 0.8333, 0.3397], ["H", 0.0, 0.3333, 0.3397], ["Si", 0.9989, 0.5016, 0.0003], ["Si", 0.1738, 0.835, 0.9987], ["Si", 0.001, 0.9995, 0.9962], ["Si", 0.1628, 0.3371, 0.9988], ["Si", 0.3324, 0.6663, 0.0109], ["Si", 0.337, 0.163, 0.9998], ["Si", 0.4968, 0.4953, 0.9999], ["Si", 0.6595, 0.8213, 0.0003], ["Si", 0.5021, 0.9967, 0.0005], ["Si", 0.6682, 0.3323, 0.9977], ["Si", 0.8343, 0.6658, 0.998], ["Si", 0.8325, 0.1642, 0.9992], ["C", 0.1657, 0.6666, 0.0148], ["C", 0.336, 0.9983, 0.0141], ["C", 0.1676, 0.1684, 0.0114], ["C", 0.3318, 0.4982, 0.0144], ["C", 0.5007, 0.8316, 0.0156], ["C", 0.5012, 0.3315, 0.013], ["C", 0.6659, 0.6607, 0.0136], ["C", 0.8311, 0.9945, 0.0118], ["C", 0.6673, 0.1661, 0.013], ["C", 0.8321, 0.4995, 0.0131], ["C", 0.0032, 0.834, 0.0115], ["C", 0.9979, 0.3329, 0.0135], ["Si", 0.1653, 0.6669, 0.056], ["Si", 0.3336, 0.0002, 0.0546], ["Si", 0.1659, 0.1664, 0.0534], ["Si", 0.333, 0.4986, 0.0559], ["Si", 0.5011, 0.8342, 0.0563], ["Si", 0.5013, 0.3331, 0.0541], ["Si", 0.6675, 0.6653, 0.0543], ["Si", 0.8334, 0.9986, 0.0536], ["Si", 0.6668, 0.1675, 0.0541], ["Si", 0.832, 0.4992, 0.054], ["Si", 0.0007, 0.8341, 0.0533], ["Si", 0.9987, 0.3324, 0.0543], ["C", 0.1667, 0.5, 0.0683], ["C", 0.3333, 0.8333, 0.0683], ["C", 0.1667, 1.0, 0.0683], ["C", 0.3333, 0.3333, 0.0683], ["C", 0.5, 0.6667, 0.0683], ["C", 0.5, 0.1667, 0.0683], ["C", 0.6667, 0.5, 0.0683], ["C", 0.8333, 0.8333, 0.0683], ["C", 0.6667, 1.0, 0.0683], ["C", 0.8333, 0.3333, 0.0683], ["C", 0.0, 0.6667, 0.0683], ["C", 0.0, 0.1667, 0.0683], ["Si", 0.1667, 0.5, 0.1094], ["Si", 0.3333, 0.8333, 0.1094], ["Si", 0.1667, 1.0, 0.1094], ["Si", 0.3333, 0.3333, 0.1094], ["Si", 0.5, 0.6667, 0.1094], ["Si", 0.5, 0.1667, 0.1094], ["Si", 0.6667, 0.5, 0.1094], ["Si", 0.8333, 0.8333, 0.1094], ["Si", 0.6667, 1.0, 0.1094], ["Si", 0.8333, 0.3333, 0.1094], ["Si", 0.0, 0.6667, 0.1094], ["Si", 0.0, 0.1667, 0.1094], ["C", 0.1667, 0.6667, 0.1231], ["C", 0.3333, 0.0, 0.1231], ["C", 0.1667, 0.1667, 0.1231], ["C", 0.3333, 0.5, 0.1231], ["C", 0.5, 0.8333, 0.1231], ["C", 0.5, 0.3333, 0.1231], ["C", 0.6667, 0.6667, 0.1231], ["C", 0.8333, 0.0, 0.1231], ["C", 0.6667, 0.1667, 0.1231], ["C", 0.8333, 0.5, 0.1231], ["C", 0.0, 0.8333, 0.1231], ["C", 0.0, 0.3333, 0.1231], ["Si", 0.1667, 0.6667, 0.1641], ["Si", 0.3333, 0.0, 0.1641], ["Si", 0.1667, 0.1667, 0.1641], ["Si", 0.3333, 0.5, 0.1641], ["Si", 0.5, 0.8333, 0.1641], ["Si", 0.5, 0.3333, 0.1641], ["Si", 0.6667, 0.6667, 0.1641], ["Si", 0.8333, 0.0, 0.1641], ["Si", 0.6667, 0.1667, 0.1641], ["Si", 0.8333, 0.5, 0.1641], ["Si", 0.0, 0.8333, 0.1641], ["Si", 0.0, 0.3333, 0.1641], ["C", 1.0, 0.5, 0.1777], ["C", 0.1667, 0.8333, 0.1777], ["C", 0.0, 0.0, 0.1777], ["C", 0.1667, 0.3333, 0.1777], ["C", 0.3333, 0.6667, 0.1777], ["C", 0.3333, 0.1667, 0.1777], ["C", 0.5, 0.5, 0.1777], ["C", 0.6667, 0.8333, 0.1777], ["C", 0.5, 1.0, 0.1777], ["C", 0.6667, 0.3333, 0.1777], ["C", 0.8333, 0.6667, 0.1777], ["C", 0.8333, 0.1667, 0.1777], ["Si", 1.0, 0.5, 0.2188], ["Si", 0.1667, 0.8333, 0.2188], ["Si", 0.0, 0.0, 0.2188], ["Si", 0.1667, 0.3333, 0.2188], ["Si", 0.3333, 0.6667, 0.2188], ["Si", 0.3333, 0.1667, 0.2188], ["Si", 0.5, 0.5, 0.2188], ["Si", 0.6667, 0.8333, 0.2188], ["Si", 0.5, 1.0, 0.2188], ["Si", 0.6667, 0.3333, 0.2188], ["Si", 0.8333, 0.6667, 0.2188], ["Si", 0.8333, 0.1667, 0.2188], ["C", 0.1667, 0.6667, 0.2325], ["C", 0.3333, 0.0, 0.2325], ["C", 0.1667, 0.1667, 0.2325], ["C", 0.3333, 0.5, 0.2325], ["C", 0.5, 0.8333, 0.2325], ["C", 0.5, 0.3333, 0.2325], ["C", 0.6667, 0.6667, 0.2325], ["C", 0.8333, 0.0, 0.2325], ["C", 0.6667, 0.1667, 0.2325], ["C", 0.8333, 0.5, 0.2325], ["C", 0.0, 0.8333, 0.2325], ["C", 0.0, 0.3333, 0.2325], ["H", 0.1667, 0.6667, 0.2558], ["H", 0.3333, 0.0, 0.2558], ["H", 0.1667, 0.1667, 0.2558], ["H", 0.3333, 0.5, 0.2558], ["H", 0.5, 0.8333, 0.2558], ["H", 0.5, 0.3333, 0.2558], ["H", 0.6667, 0.6667, 0.2558], ["H", 0.8333, 0.0, 0.2558], ["H", 0.6667, 0.1667, 0.2558], ["H", 0.8333, 0.5, 0.2558], ["H", 0.0, 0.8333, 0.2558], ["H", 0.0, 0.3333, 0.2558], ["O", 0.5127, 0.097, 0.8433], ["O", 0.7193, 0.1371, 0.9057], ["O", 0.1681, 0.8434, 0.6325], ["La", 0.3784, 0.2698, 0.8619], ["O", 0.7988, 0.5984, 0.8045], ["O", 0.6402, 0.5096, 0.7425], ["O", 0.0757, 0.6961, 0.8151], ["La", 0.8525, 0.9847, 0.6651], ["O", 0.3468, 0.1762, 0.631], ["O", 0.1445, 0.5741, 0.9112], ["O", 0.6725, 0.0804, 0.8002], ["O", 0.2569, 0.9555, 0.9013], ["Si", 0.6927, 0.4203, 0.721], ["La", 0.9944, 0.6532, 0.6619], ["O", 0.7586, 0.9282, 0.8435], ["O", 0.7395, 0.3105, 0.7354], ["O", 0.3455, 0.1508, 0.9646], ["O", 0.9296, 0.3651, 0.8576], ["O", 0.2184, 0.0596, 0.8349], ["O", 0.3213, 0.4335, 0.8331], ["O", 0.7251, 0.0772, 0.6973], ["O", 0.427, 0.7926, 0.7281], ["O", 0.8327, 0.1642, 0.633], ["O", 0.4183, 0.9977, 0.6872], ["La", 0.4698, 0.0777, 0.9278], ["La", 0.4021, 0.5352, 0.7356], ["O", 0.8309, 0.6665, 0.9625], ["O", 0.3877, 0.5087, 0.9032], ["O", 0.0078, 0.4871, 0.6309], ["O", 0.622, 0.7887, 0.9659], ["O", 0.7785, 0.7929, 0.8982], ["La", 0.8497, 0.5387, 0.855], ["La", 0.6404, 0.1848, 0.6616], ["O", 0.5015, 0.9905, 0.6318], ["O", 0.6842, 0.7598, 0.6922], ["O", 0.825, 0.6709, 0.6316], ["La", 0.5108, 0.0447, 0.7347], ["La", 0.2601, 0.8633, 0.8541], ["Si", 0.5131, 0.0607, 0.8081], ["La", 0.0387, 0.7432, 0.926], ["O", 0.028, 0.0235, 0.6315], ["Si", 0.9627, 0.726, 0.7965], ["O", 0.3322, 0.324, 0.7677], ["O", 0.4521, 0.2784, 0.9094], ["La", 0.5478, 0.4452, 0.7957], ["O", 0.2782, 0.9746, 0.7435], ["O", 0.5093, 0.9726, 0.9661], ["O", 0.325, 0.6565, 0.6311], ["La", 0.3537, 0.6455, 0.9395], ["O", 0.482, 0.1734, 0.7896], ["O", 0.1962, 0.8289, 0.9641], ["O", 0.0151, 0.7646, 0.8708], ["O", 0.1682, 0.3635, 0.9636], ["La", 0.7432, 0.1351, 0.8571], ["O", 0.963, 0.8793, 0.8046], ["La", 0.1775, 0.7132, 0.7337], ["O", 0.6025, 0.473, 0.8509], ["O", 0.1947, 0.529, 0.7566], ["La", 0.6343, 0.5088, 0.9296], ["O", 0.1704, 0.617, 0.6866], ["O", 0.8726, 0.003, 0.7514], ["O", 0.518, 0.8187, 0.9085], ["O", 0.8277, 0.5525, 0.7024], ["O", 0.0129, 0.8657, 0.6901], ["La", 0.607, 0.5409, 0.6639], ["La", 0.1728, 0.4451, 0.8726], ["La", 0.2205, 0.0788, 0.7806], ["O", 0.53, 0.662, 0.7852], ["La", 0.9866, 0.9573, 0.8609], ["La", 0.1807, 0.4298, 0.6587], ["La", 0.7366, 0.8938, 0.7931], ["La", 0.7554, 0.9522, 0.9324], ["O", 0.9952, 0.7349, 0.7618], ["O", 0.388, 0.5272, 0.686], ["O", 0.6726, 0.334, 0.9617], ["La", 0.5588, 0.6982, 0.8711], ["O", 0.8311, 0.512, 0.9069], ["O", 0.449, 0.4781, 0.6284], ["O", 0.0049, 0.0084, 0.9603], ["O", 0.3318, 0.6863, 0.8521], ["O", 0.8384, 0.1667, 0.9639], ["La", 0.2992, 0.6148, 0.8037], ["La", 0.2227, 0.2211, 0.9346], ["O", 0.6701, 0.3657, 0.6311], ["O", 0.4689, 0.4848, 0.965], ["La", 0.2352, 0.0373, 0.6687], ["O", 0.5675, 0.3298, 0.6963], ["La", 0.4552, 0.7951, 0.6724], ["O", 0.3899, 0.893, 0.8022], ["O", 0.046, 0.2275, 0.6902], ["La", 0.8958, 0.3591, 0.9309], ["O", 0.6574, 0.8272, 0.6331], ["La", 0.8456, 0.7764, 0.7271], ["O", 0.1163, 0.1919, 0.886], ["O", 0.0117, 0.5256, 0.9657], ["La", 0.9148, 0.2173, 0.7289]]}, "definitions": "The barrier for holes is the channel's valence edge less the insulator's, and that for electrons is the insulator's conduction edge less the channel's. By our own rule, the glass's valence edge passes over one filled level for every 20 anions, which in oxides usually puts it 0.2 to 0.7 eV under the highest, and with nitrogen can put it further. Its conduction edge passes over up to as many empty levels that are spread over fewer than ten atoms.", "run_times": ["r²SCAN and HSE06 on the channel's crystal (8 atoms): 8 s on 16 vCPUs (Intel Xeon).", "melt, quench and vibrations of the glass with PET-MAD, 6 runs (97 atoms): 786 to 857 s each on 4 vCPUs (Intel Xeon).", "r²SCAN relaxation of the glass in the DFT code, 6 runs (97 atoms): 129 to 767 s each on 16 vCPUs (AMD EPYC, Intel Xeon).", "levels of the glass in the DFT code, once with HSE06 and twice with dielectric-dependent PBE0, 6 runs (97 atoms): 252 to 488 s each on 16 vCPUs (AMD EPYC, Intel Xeon).", "melt and quench of the insulator on the channel with PET-MAD, 10 runs (264 atoms): 688 to 2,814 s each on 16 vCPUs (AMD EPYC, Intel Xeon).", "r²SCAN relaxation of the stack in the DFT code, 10 runs (360 atoms): 209 to 677 s each on 16 vCPUs (Intel Xeon)."]}